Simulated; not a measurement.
{"formula": "LaRhCuGa2", "space_group": "P4/nmm", "property": "electric field gradients and quadrupole couplings", "method": {"name": "r²SCAN", "program": "dft", "known_error": "In our tests on 74 crystals, 83 quadrupole couplings of various elements lay typically 10% from the measured ones, and within 25% four times in five, though small ones can be far off."}, "notes": ["The gradients are for atoms at rest. Vzz is the tensor's principal value of largest size. A coupling is the size of eQVzz/h, for the isotope's tabulated quadrupole moment Q (Stone, IAEA, INDC(NDS)-0833, 2021). A site's number counts its element's sites in the structure's order."], "caution": "Some of these results are doubtful; see the notes after them.", "structure": {"origin_choice": 2, "cell": {"a": 4.297, "c": 10.111}, "sites": [["La", "2c", 0.25, 0.25, 0.2473], ["Rh", "2c", 0.25, 0.25, 0.6319], ["Cu", "2a", 0.75, 0.25, 0], ["Ga", "2b", 0.75, 0.25, 0.5], ["Ga", "2c", 0.25, 0.25, 0.8805]], "relaxed_in": "r²SCAN", "starting_structure": "a calculated one from the Open Quantum Materials Database"}, "values": {"sites": {"La": {"Vzz_1e21_V_per_m2": 6.33, "asymmetry": 0.0, "isotope": "139La", "quadrupole_coupling_size_MHz": 31.5, "highest_NQR_line_MHz": 6.76}, "Rh": {"Vzz_1e21_V_per_m2": -3.85, "asymmetry": 0.0}, "Cu": {"Vzz_1e21_V_per_m2": 1.8, "asymmetry": 0.0, "Vzz_axis": "along c", "isotope": "63Cu", "quadrupole_coupling_size_MHz": 9.57, "highest_NQR_line_MHz": 4.78}, "Ga1": {"Vzz_1e21_V_per_m2": -1.94, "asymmetry": 0.0, "isotope": "69Ga", "quadrupole_coupling_size_MHz": 8.01, "highest_NQR_line_MHz": 4.0}, "Ga2": {"Vzz_1e21_V_per_m2": -1.34, "asymmetry": 0.0, "isotope": "69Ga", "quadrupole_coupling_size_MHz": 5.54, "highest_NQR_line_MHz": 2.77}}}, "ground_state": {"method": "r²SCAN", "program": "dft", "energy_above_hull_meV_per_atom": 43, "magnetic_order": "none"}, "notes_on_the_results": {"notes": ["At Cu, a coarser mesh of k-points changes the gradient by 6%.", "By Löwdin's projections, Cu's d orbitals hold 9.70 electrons, and dxy + dx²−y² − (dxz + dyz)/2 − dz² is 0.00, with z along the axis of Vzz. These counts move charge from anions to cations, so they compare only between sites with like neighbours, and to about 0.03 electron. A positive imbalance makes Vzz more positive, but uneven p orbitals, which aren't counted, often outweigh it.", "At La, Rh, Ga1 and Ga2, a coarser mesh of k-points may change the gradient by up to a quarter, or by 0.04 × 10²¹ V/m² where it is small.", "The remaining notes are on the crystal's structure and ground state.", "Another structure of this formula, one from OQMD in space group P4/nmm too but with its atoms arranged differently, lies 42 meV per atom below the crystal."]}, "run_times": {"this_property": ["r²SCAN single point with electric field gradients (10 atoms, 2,250 k-points): 32 s on 16 vCPUs (Intel Xeon).", "r²SCAN single point with electric field gradients (10 atoms, 968 k-points): 92 s on 4 vCPUs (Intel Xeon).", "r²SCAN single point (10 atoms, 486 k-points): 62 s on 4 vCPUs (Intel Xeon).", "Together these used 19 vCPU-minutes."]}}